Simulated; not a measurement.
{"formula": "Rb2GaVF6", "space_group": "R-3m", "property": "effective masses", "method": {"name": "r²SCAN+U without spin–orbit coupling or phonons, as the bare bands' conductivity masses, averaged over each edge's carriers at 300 K", "program": "The DFT code and BoltzTraP2 26.3.1"}, "notes": ["A carrier's mass is the harmonic mean over directions.", "The distance to the next band is the least at one k-point, among the states within 0.1 eV of the edge.", "A density-of-states mass is that of one band with both spins which would hold as many carriers.", "The moments are held in their order, which a real crystal may have lost at 300 K. Another order, even of nearly the same energy, can halve or double a heavy mass.", "Values are capped at 50 mₑ. A heavier mass is only rough, and the interpolation's noise can make it far too light.", "These masses can depend strongly on the U, and with the same U two codes differed by a quarter in one of our tests. Real carriers in such a crystal may hop as small polarons, which are left out.", "Coordinates of k are in the reciprocal axes of the conventional cell.", "The remaining notes are on the crystal's structure and ground state.", "In our tests on five chlorides and bromides, the gap in r²SCAN with a U was up to 1.5 eV too narrow. We have tested no fluoride, whose gap may be several eV too narrow.", "r²SCAN+U can choose the wrong magnetic order, or give one to a crystal that really has none.", "With a U, an order of the d orbitals can distort a crystal far more than it really does."], "caution": "Some of these results are doubtful; see the notes after them.", "values": {"electron_mass_mₑ": "over 50", "electron_masses_by_direction_mₑ": {"in the ab plane": 50, "along c": "over 50"}, "electron_density_of_states_mass_mₑ": 16, "effective_density_of_conduction_states_at_300_K_per_cm3": 1.7e+21, "conduction_bottom_at": "zone-boundary point k = (0, 0, 1.5)", "distance_to_the_next_conduction_band_of_its_spin_eV": 1.75, "distance_to_the_conduction_bottom_of_the_other_spin_eV": 1.2, "hole_mass_mₑ": 47, "hole_masses_by_direction_mₑ": {"in the ab plane": 38, "along c": "over 50"}, "hole_density_of_states_mass_mₑ": 21, "effective_density_of_valence_states_at_300_K_per_cm3": 2.5e+21, "valence_top_at": "zone-boundary point k = (0, 0.5, 1)", "distance_to_the_next_valence_band_of_its_spin_eV": 0.0, "distance_to_the_valence_top_of_the_other_spin_eV": 0.61}, "structure": {"cell": {"a": 6.211, "c": 15.354}, "sites": [["Rb", "6c", 0, 0, 0.2487], ["Ga", "3a", 0, 0, 0], ["V", "3b", 0, 0, 0.5], ["F", "18h", 0.1477, 0.8523, 0.5732]], "relaxed_in": "r²SCAN+U (U = 1 eV on V)", "starting_structure": "a calculated one from the Alexandria database"}, "ground_state": {"method": "r²SCAN+U", "program": "dft", "energy_above_hull_meV_per_atom": 118, "magnetic_order": "ferromagnetic", "kind_of_order_is_decided_in_this_method": false}, "notes_on_the_results": {"notes": ["Electrons, whose edge lies at the zone-boundary point k = (0, 0, 1.5): 49.7 mₑ in the ab plane and 340 along c, with a harmonic mean of 69. Their density-of-states mass, that of one band with both spins which would hold as many carriers as all their valleys do, is 16.4 mₑ. At the edge's own wavevector, the next band of its spin lies 1.86 eV higher. Among the states within 0.1 eV of the edge, that vertical distance falls to about 1.75 eV. The other spin's edge lies about 1.20 eV higher.", "Holes, whose edge lies at the zone-boundary point k = (0, 0.5, 1): 38.3 mₑ in the ab plane and 90 along c, with a harmonic mean of 47.4. Their density-of-states mass, that of one band with both spins which would hold as many carriers as all their valleys do, is 21.4 mₑ. At the edge's own wavevector, the next band of its spin lies 0.04 eV lower. Among the states within 0.1 eV of the edge, that vertical distance falls to zero. The other spin's edge lies about 0.61 eV lower.", "HSE06 puts the valence top near k = (0.4, 0.2, 0.5), so the holes' masses may differ from these.", "The gap of these bands, 1.85 eV, is well under HSE06's, 3.64, but HSE06 can overstate the gaps of such compounds, so either may be the nearer.", "The remaining notes are on the crystal's structure and ground state.", "The crystal's structure is within 0.1 Å of space group Fm-3m.", "The crystal's relaxation began in space group Fm-3m with 10 atoms in the primitive cell, and didn't keep that symmetry.", "The magnetic order is undecided, since the lowest states are too close to rank with confidence."], "on_the_method": {"known_error": "We have no test on magnets or on bands as narrow as its electrons' and holes', whose masses depend strongly on the functional and the U, and whose real carriers often hop as small polarons."}}, "run_times": {"this_property": ["r²SCAN+U single point with band energies, 4 runs (10 atoms, 6×6×6 k-mesh, spin-polarised): from 5 s (bands at 40 k-points) to 30 s (bands at 320 k-points) on 16 vCPUs, summing to 64 s.", "BoltzTraP2, band interpolation and Boltzmann transport (10 atoms, 3 bands, 44 irreducible k-points): 3 s on 4 vCPUs (AMD EPYC).", "Together these used 17 vCPU-minutes."]}}